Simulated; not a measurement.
{"formula": "LaNi2RuGa4", "space_group": "R-3m", "property": "Mössbauer parameters", "of": {"nucleus": "99Ru"}, "method": {"name": "r²SCAN", "program": "dft", "known_error": "In our tests its isomer shifts missed 11 measured ones by 0.06 mm/s on average, of a range of 1.9."}, "notes": ["The parameters are for atoms at rest. Velocities are for the γ ray of 89.4 keV. The coupling is eQVzz, for the excited level's tabulated quadrupole moment Q of +231 mb (Stone, IAEA, INDC(NDS)-0833, 2021).", "The isomer shift is against Ru metal, from the density at the nucleus by a straight line that is fitted to the measured shifts of 11 sites. Four of those are complex ions, which we calculated in salts of our own choice. We haven't compared this nucleus's calculated couplings with measured ones."], "structure": {"cell": {"a": 4.093, "c": 27.396}, "sites": [["La", "3a", 0, 0, 0], ["Ni", "6c", 0, 0, 0.228], ["Ru", "3b", 0, 0, 0.5], ["Ga", "6c", 0, 0, 0.1318], ["Ga", "6c", 0, 0, 0.4074]], "relaxed_in": "r²SCAN", "starting_structure": "a calculated one from the Alexandria database"}, "values": {"sites": {"Ru": {"isomer_shift_mm_per_s": -0.51, "quadrupole_coupling_mm_per_s": -0.13, "Vzz_1e21_V_per_m2": -1.67, "asymmetry": 0, "Vzz_axis": "along c (towards a neighbouring Ga)"}}}, "ground_state": {"method": "r²SCAN", "program": "dft", "energy_above_hull_meV_per_atom": 67, "magnetic_order": "none"}, "notes_on_the_results": {"notes": ["By Löwdin's projections, Ru's d orbitals hold 7.61 electrons, and dxy + dx²−y² − (dxz + dyz)/2 − dz² is +0.06, with z along the axis of Vzz. These counts move charge from anions to cations, so they compare only between sites with like neighbours, and to about 0.03 electron. A positive imbalance makes Vzz more positive, but uneven p orbitals, which aren't counted, often outweigh it."]}, "run_times": {"this_property": ["r²SCAN single point with electric field gradients, 2 runs (8 atoms): 10 s (1,728 k-points) and 20 s (3,267 k-points) on 16 vCPUs (AMD EPYC).", "r²SCAN single point (8 atoms, 722 k-points): 26 s on 4 vCPUs (AMD EPYC).", "Together these used 9.7 vCPU-minutes."]}}